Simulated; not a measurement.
{"series": "N in place of O, in a stack of amorphous Al₂O₃ between TaN(001) electrodes with 4.8 more O per nm², by its depth", "what_changes": "its depth", "about": "These values are gathered from the members' own records, and the series may have further members that aren't given here. A pair of members is compared in the methods that have both. The methods disagree on it if two put it in opposite orders, each by more than any stated margin, and it's otherwise too close to tell if one is within that margin. Signs are counted likewise. A percentage is null where the mean size is within the margin. Agreement between methods doesn't show that they're right.", "quantities": [{"quantity": "the formation energy at the electrode's Fermi level, with atoms from their elements, in eV", "methods_and_checks": ["Plane-wave PAW DFT, with waves that fade out about a cutoff of 510 eV and end at 561, a shifted 2×2×1 k-mesh and 0.2 eV of Gaussian smearing, extrapolated to none. The meta-GGA r²SCAN relaxed all the atoms, and so did the screened hybrid HSE06 for a defect that was put over 3.5 Å into the oxide. The other values, with the meta-GGA LAK's and the GGA PBEsol's, are single points on r²SCAN's structures. Each functional's last run had a search for lower electronic states, and a free spin unless a note says otherwise. A hybrid gives the oxide the widest gap of these, and is the least suited to the metal. Against 10 measured barriers for electrons, in stacks with stoichiometric interfaces, HSE06 was 1.34 eV off on average (42% of their size), mostly too low. That failed our check, as it did no better between like cases than predicting no change. Against 8 measured barriers for electrons, in stacks with oxidised interfaces, HSE06 was 0.80 eV off on average (25% of their size), mostly too low. That failed our check, as it did no better between like cases than predicting no change. A defect's shift of the barrier had the measured sign in 9 of 9 cases in HSE06, as a median over sites, though 7 of those medians were under 0.1 eV. No formation energy or size of a shift was checked. The members also differ in their sites' own bonding. The cell is neutral, so any charge on the defect comes from the electrodes, whose Fermi level sets it. Every value is for this cell's 8.0 × 10¹³ defects per cm², with no correction to a lone defect. Inside the oxide that density favours smaller charges, lowers a positive defect's levels and raises a negative one's. No value has vibrations or temperature. In r²SCAN this glass's bands lie about 0.4 eV higher in its middle than near its faces, which a charged defect feels, and which the given edges average out. "], "members": [{"member": "2.1 Å from the electrode's outer plane at interface 1, where O190 had two Al and one Ta", "HSE06": 3.18, "LAK": 3.18, "r²SCAN": 3.19, "PBEsol": 3.19}, {"member": "8.8 Å from the electrode's outer plane at interface 1, in the amorphous Al₂O₃, where O223 had three Al", "note": "Its charge state is −1 in HSE06, LAK and r²SCAN. By a continuum model that is good to about a factor of two, with a charge of −1 its periodic copies raise the formation energy by roughly 0.1 eV, against a lone defect's between the same electrodes.", "HSE06": 4.29, "LAK": 4.36, "r²SCAN": 4.29}], "agreement": {"margin": 0.05, "all methods": {"on_each_member's_sign": {"agree": 2, "disagree": 0}, "on_each_pair's_order": {"agree": 1, "disagree": 0}}, "LAK against HSE06": {"on_each_member's_sign": {"agree": 2, "disagree": 0}, "on_each_pair's_order": {"agree": 1, "disagree": 0}, "mean_difference": 0.035, "mean_absolute_difference_as_percent_of_the_mean_size": 0.9, "mean_absolute_difference_in_changes_between_members_as_percent_of_their_mean_size": 6.3}, "r²SCAN against HSE06": {"on_each_member's_sign": {"agree": 2, "disagree": 0}, "on_each_pair's_order": {"agree": 1, "disagree": 0}, "mean_difference": 0.005, "mean_absolute_difference_as_percent_of_the_mean_size": 0.1, "mean_absolute_difference_in_changes_between_members_as_percent_of_their_mean_size": 0.9}}}]}